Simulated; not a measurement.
{"property": "how strain changes a hop's barrier", "host": "wurtzite BeO", "formula": "BeO", "defect": "an interstitial Ni", "symbol": "Ni_i", "method": "Plane-wave PAW DFT, in a supercell of 224 sites with one k-point away from Γ, Gaussian smearing of 0.01 eV and no symmetry, at 0 K and without vibrations, dispersion or spin–orbit coupling. The starts are the lowest form and the highest saddle of the lowest path for long-range travel that a search with elastic bands had found in r²SCAN, without strain and with an older build. r²SCAN relaxed the atoms to 0.005 eV/Å without strain, and to 0.01 at each strain of the series. The saddle, to twice those forces, came from a minimum-mode search that tested its curvature and order once but not its ends, and was mostly followed by relaxations across that mode and our own Newton steps along it. HSE06 and PBEsol each moved the atoms again, without strain. Each method has its own lattice and elastic constants, and its cutoff's middle is 570 eV in r²SCAN, 510 eV in HSE06 and 510 eV in PBEsol. Each relaxed cell was searched for lower electronic states, with an open shell's net spin held. A strained one starts from the unstrained structure and magnetic order, so another form may come lower under strain. Dipoles come from the stress less the perfect supercell's, averaged over the defect's own symmetry. Charged formation energies have Kumagai and Oba's correction, with r²SCAN's static permittivity and its slope in the strain. Their dipoles take the band edge's own slope, in place of the program's estimated offset. A barrier is a plain difference of energies.", "known_error": "This kind missed its check against measurements. The main methods missed five measured migration volumes, all small, by 93% of their mean size on average. Only one was in a host with a gap, germanium, where r²SCAN has the right sign but over twice the size. No saddle's anisotropy was checked. A migration volume can depend on the supercell's size, mostly in oxides and Ge. In r²SCAN a larger supercell changed 13 of 77 migration volumes by over 10% and 0.5 Å³, with a median of 19% among those. Ten of them were among the 32 in oxides, and two among the five in Ge.", "definitions": "Strain and stress are positive in tension. The conventional cell's a lies along x and its b in the plane of x and y, and tensors are listed as xx, yy, zz, yz, xz and xy. The elastic dipole is minus the formation energy's slope in the strain, with the atoms' chemical potentials fixed. The relaxation volume is that energy's slope in the pressure, where 1 Å³ is 6.24 meV/GPa. It's the crystal's change of volume at a fixed number of sites. An atom's listed neighbours are only its nearest, and may leave out bonds that are over about a tenth longer. A charged defect's values depend on where its electrons go, and have the Fermi level tied to the valence band's top unless they name the conduction band. Where a strain splits either edge, dipoles and slopes take its mean. The barrier is the saddle's energy over the lowest form's, which needn't lie beside it, and leaves out the defect's formation. The migration dipole is the saddle's less the mean over the lowest form's orientations, and a positive migration volume means that pressure raises the barrier. Under biaxial strain the crystal is a film on the named plane with a free face, and under uniaxial stress a bar along the named direction with free sides, both by linear elasticity. Slopes are for the printed orientation under each equivalent plane or direction. The series takes at each sign the one that lowers the energy most, as if the defect could turn, and does so for the form and the saddle separately, so it gives the easiest copy of this hop, which needn't be enough for long-range travel. The barrier's slopes hold only while a strain splits the lowest form's orientations by less than kT.", "notes": ["Another form lay within 0.15 eV of the lowest, and could fall below it under strain.", "This charge needn't be the stable one at a given Fermi level.", "Without strain, one such path runs only within one plane, or any equivalent one, and the search found none as low that spreads further.", "All the methods share a supercell and k-point that needn't have the host's symmetry. Where an unpaired electron has nearly equal orbitals to choose from, that can pick one or turn the dipole.", "At some strains the program doubted the state or energy of the saddle (changed_orbitals, saddle_point)."], "host_crystal": {"space_group": "P6_3mc", "a_b_c_Å": {"r²SCAN": [2.691, 2.691, 4.371], "HSE06": [2.684, 2.684, 4.357], "PBEsol": [2.692, 2.692, 4.371]}, "volume_per_atom_Å3": {"r²SCAN": 6.85, "HSE06": 6.8, "PBEsol": 6.86}, "bulk_modulus_GPa": {"r²SCAN": 225, "HSE06": 228, "PBEsol": 217}, "elastic_constants_in_r²SCAN_GPa": {"C11": 462, "C12": 125, "C13": 87, "C33": 501, "C44": 149, "C66": 168}, "band_gap_eV": {"r²SCAN": 8.56, "HSE06": 9.65, "PBEsol": 7.52}, "gap_under_pressure_meV_per_GPa": {"r²SCAN": 49.3, "HSE06": 50.0, "PBEsol": 48.1}}, "lowest_form": {"charge": 2, "net_spin_μB": 2, "structure_in_r²SCAN": {"point_group_within_0.04_Å": "m", "in_words": "One Ni lies between the sites, with 6 O at 1.90 to 2.06 Å and 6 Be at 2.08 to 2.40 Å. One Be lies between the sites, with 4 O at 1.53 to 1.75 Å and 1 Ni at 2.20 Å. A second has the same distances. A site of Be, which in the perfect crystal has 4 neighbours at a mean 1.65 Å, is empty, with 4 O at 1.68 to 1.87 Å from its middle. A second has the same distances. The largest moments, in μB, are 1.56 on Ni.", "nearest_atoms_Å": ["Be -0.60 1.33 -0.66", "Be 0.85 -1.19 -0.66", "Ni -0.42 -0.24 0.86", "O 2.16 -1.93 -0.40", "O -0.58 2.84 -0.40", "O -1.94 0.41 -0.38", "O -0.61 -1.88 -0.38", "O 0.81 0.47 -0.46", "O 0.77 -1.14 -2.40", "O -0.60 1.24 -2.41", "O -0.57 1.20 2.10", "O 0.75 -1.09 2.10", "O -1.93 -1.11 1.85", "Be -2.11 -1.22 0.14", "Be 0.83 0.48 2.61", "Be -1.97 0.49 2.54", "Be -0.56 -1.96 2.53"]}, "Bader_charges_and_volumes_in_r²SCAN": "Ni +1.15 e and 7.4 Å³; Be +1.75 e and 1.3 Å³; Be +1.75 e and 1.3 Å³; the perfect host's Be +1.76 e and 1.4 Å³; the perfect host's O -1.76 e and 12.3 Å³", "elastic_dipole_eV": {"r²SCAN": [16.1, 14.8, 33.9, -0.1, -0.2, 1.1], "HSE06": [16.4, 15.1, 34.1, -0.1, -0.2, 1.1], "PBEsol": [15.5, 14.2, 32.1, -0.1, -0.2, 1.1]}, "relaxation_volume_Å3": {"r²SCAN": 15.4, "HSE06": 15.4, "PBEsol": 15.2}, "relaxation_volume_with_the_Fermi_level_at_the_conduction_band_Å3": {"r²SCAN": 31.2, "HSE06": 31.4, "PBEsol": 30.6}}, "saddle": {"charge": 2, "net_spin_μB": 2, "structure_in_r²SCAN": {"point_group_within_0.04_Å": "1", "in_words": "One Ni has 2 O at 1.78 to 1.79 Å, 1 O at 1.97 Å and 4 Be at 2.27 to 2.42 Å, and lies 0.73 Å from a site of Be, which in the perfect crystal has 4 neighbours at a mean 1.65 Å. One Be lies between the sites, with 3 O at 1.51 to 1.58 Å and 2 Be at 2.05 to 2.07 Å. The host's other largest moves are O by 0.33 Å and O by 0.33 Å. The largest moments, in μB, are 1.57 on Ni, 0.11 on O and 0.10 on O.", "nearest_atoms_Å": ["Ni 0.71 -0.68 0.61", "Be -0.71 0.68 -0.61", "O 0.48 1.56 -0.30", "O -0.98 -0.82 -0.37", "O -2.05 1.44 -0.28", "O 0.54 -0.01 2.25", "O 2.16 -0.96 -0.38", "Be -0.77 2.46 0.39", "Be -2.33 -0.14 0.37", "Be 2.02 -2.50 0.22", "Be 1.96 -0.81 2.61", "Be -0.85 -2.49 0.27"]}, "Bader_charges_and_volumes_in_r²SCAN": "Ni +1.17 e and 8.7 Å³; Be +1.74 e and 1.3 Å³", "elastic_dipole_eV": {"r²SCAN": [18.1, 14.4, 34.1, 2.9, -0.6, 0.1], "HSE06": [18.1, 14.9, 33.9, 2.7, -0.6, -0.1], "PBEsol": [14.9, 15.7, 32.5, 1.2, -0.1, 0.5]}, "relaxation_volume_Å3": {"r²SCAN": 15.8, "HSE06": 15.7, "PBEsol": 15.5}, "relaxation_volume_with_the_Fermi_level_at_the_conduction_band_Å3": {"r²SCAN": 31.6, "HSE06": 31.7, "PBEsol": 30.9}}, "hop": {"largest_moves_between_its_ends": "Ni by (-0.2, -1.0, 0.3) Å", "barrier_eV": {"r²SCAN": 1.38, "HSE06": 1.29, "PBEsol": 1.06}, "migration_dipole_eV": {"r²SCAN": [2.6, -1.1, 0.2, 2.9, -0.6, 0.1], "HSE06": [2.3, -0.9, -0.2, 2.7, -0.6, -0.1], "PBEsol": [0.0, 0.8, 0.5, 1.2, -0.1, 0.5]}, "migration_volume_Å3": {"r²SCAN": 0.4, "HSE06": 0.3, "PBEsol": 0.3}, "slopes_of_the_barrier": {"meV_per_%_of_biaxial_strain": {"(0 0 1)": {"r²SCAN": -15, "HSE06": -15, "PBEsol": -6}}, "meV_per_%_of_strain_under_uniaxial_stress": {"[1 0 0]": {"r²SCAN": -28, "HSE06": -25, "PBEsol": 3}, "[1 1 0]": {"r²SCAN": 5, "HSE06": 6, "PBEsol": -11}, "[0 1 0]": {"r²SCAN": 7, "HSE06": 3, "PBEsol": 1}}}, "classical_rates_with_an_assumed_prefactor_of_1e13_per_s": {"at_400_°C": {"log10_of_hops_per_s": {"r²SCAN": 2.7, "HSE06": 3.4, "PBEsol": 5.0}, "factor_at_1_GPa_of_pressure": {"r²SCAN": 0.96, "HSE06": 0.97, "PBEsol": 0.97}, "range_of_the_methods_in_decades": 2.4}}}, "agreement_of_the_methods": "Each of the defect's volumes and slopes has 3 methods. Of the 7 that aren't close to zero, they differ on the sign of 2 (the uniaxial slope for the barrier on [1 0 0] and the uniaxial slope for the barrier on [1 1 0]), and their range is a median 3% of the largest size.", "series_in_r²SCAN": {"hydrostatic_pressure": {"volume_change_%": [-1.5, 0.0, 1.5], "pressure_GPa": [3.47, 0.0, -3.27], "lowest_form": {"mean_distance_from_Ni_to_its_6_nearest_O_Å": [1.971, 1.979, 1.988]}, "saddle": {"mean_distance_from_Ni_to_its_3_nearest_O_Å": [1.838, 1.844, 1.85]}, "barrier_eV": [1.388, 1.381, 1.371]}, "biaxial_strain_on_(0 0 1)": {"strain_%": [-2.0, -1.0, 0.0, 1.0, 2.0], "stress_GPa": [-12.19, -5.82, 0.0, 5.32, 10.16], "volume_change_per_unit_strain": 1.65, "lowest_form": {"mean_distance_from_Ni_to_its_6_nearest_O_Å": [1.968, 1.973, 1.979, 1.985, 1.992]}, "saddle": {"mean_distance_from_Ni_to_its_3_nearest_O_Å": [1.834, 1.839, 1.844, 1.848, 1.851]}, "barrier_eV": [1.388, 1.39, 1.381, 1.357, 1.321]}, "uniaxial_stress_along_[1 0 0]_unless_another_is_named": {"strain_%": [-1.0, 0.0, 1.0], "stress_GPa": [-4.33, 0.0, 4.08], "volume_change_per_unit_strain": 0.62, "lowest_form": {"direction": ["[0 1 0]", null, "[1 0 0]"], "mean_distance_from_Ni_to_its_6_nearest_O_Å": [1.977, 1.979, 1.981]}, "saddle": {"direction": ["[0 1 0]", null, "[1 0 0]"], "mean_distance_from_Ni_to_its_3_nearest_O_Å": [1.845, 1.844, 1.85]}, "barrier_eV": [1.388, 1.381, 1.357]}}, "run_times": ["r²SCAN relaxation and search for lower states of the perfect supercell, in the DFT code (224 atoms): 176 s on 8 vCPUs (AMD EPYC).", "r²SCAN relaxation and search for lower states, in the DFT code (225 atoms): 262 s on 8 vCPUs (AMD EPYC 9755).", "r²SCAN relaxations and searches for lower states under strain of the perfect supercell, in the DFT code, 4 runs (224 atoms): 192 to 613 s each on 8 vCPUs (AMD EPYC).", "r²SCAN relaxations and searches for lower states under strain, in the DFT code (225 atoms): 1,490 s on 8 vCPUs (AMD EPYC 9755).", "r²SCAN saddle search and search for lower states, in the DFT code (225 atoms): 2,635 s on 8 vCPUs (AMD EPYC 9755).", "r²SCAN saddle searches and searches for lower states under strain, in the DFT code (225 atoms): 30,143 s on 8 vCPUs (AMD EPYC 9755).", "HSE06 relaxation and search for lower states of the perfect supercell, in the DFT code (224 atoms): 24 s on one H200.", "HSE06 relaxation and search for lower states, in the DFT code (225 atoms): 25 s on one H100.", "HSE06 saddle search and search for lower states, in the DFT code (225 atoms): 51 s on one H100.", "PBEsol relaxation and search for lower states of the perfect supercell, in the DFT code (224 atoms): 72 s on 8 vCPUs (AMD EPYC).", "PBEsol relaxation and search for lower states, in the DFT code (225 atoms): 146 s on 8 vCPUs (AMD EPYC 9755).", "PBEsol saddle search and search for lower states, in the DFT code (225 atoms): 1,159 s on 8 vCPUs (AMD EPYC 9755)."]}